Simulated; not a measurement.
{"formula": "Na2MoO2F4·H2O", "space_group": "P2_12_12_1", "property": "relaxed structure and formation energy", "method": {"name": "r²SCAN+rVV10", "program": "dft", "known_error": "On layered crystals in our tests, it missed measured formation enthalpies by 0.08 eV per atom and volumes by 1.9% on average; but in 131 F-rich crystals, r²SCAN+rVV10, mostly without a U, made every volume smaller than the measured one, by 6% on average. Its competing phases and elements may have used any of our builds. Put on one zero, their energies agreed within 0.13 meV per atom in nine of ten, but about one magnetic run in fifty ended in another state."}, "notes": ["The hull is built from a list of measured and predicted phases of these elements, in the same method. Most of those were relaxed by a learned potential and then loosely by DFT, which in a few left the potential's cell as it was.", "In our tests the cohesive energies of 22 transition metals missed by 0.4 eV per atom on average, and a compound carries its elements' errors in proportion.", "A label such as Na1 counts that element's sites, in the structure's order.", "Our list of phases has no other structure of this formula, so none was compared.", "In a wide-gap oxide of Ti, V, Nb, Ta, Mo or W, the gap in r²SCAN+rVV10 is typically 0 to 15% below the measured edge of absorption, by our tests."], "structure": {"cell": {"a": 5.312, "b": 5.703, "c": 18.575}, "sites": [["Na", "4a", 0.2346, 0.1731, 0.2495], ["Na", "4a", 0.2393, 0.7375, 0.3625], ["Mo", "4a", 0.2324, 0.2635, 0.6326], ["O", "4a", 0.0473, 0.9095, 0.875], ["O", "4a", 0.1398, 0.7174, 0.0491], ["O", "4a", 0.0982, 0.6754, 0.4781], ["H", "4a", 0.0688, 0.2365, 0.0106], ["H", "4a", 0.0842, 0.5083, 0.4867], ["F", "4a", 0.031, 0.4208, 0.3246], ["F", "4a", 0.0813, 0.4745, 0.1744], ["F", "4a", 0.1038, 0.9497, 0.6267], ["F", "4a", 0.1396, 0.2113, 0.7434]], "relaxed_in": "r²SCAN+rVV10", "before_relaxation": {"source": "a measured one from the Crystallography Open Database", "space_group": "P2_12_12_1", "cell": {"a": 5.436, "b": 5.755, "c": 19.143}, "sites": [["Na", "4a", 0.2356, 0.1831, 0.2479], ["Na", "4a", 0.2408, 0.7367, 0.3593], ["Mo", "4a", 0.2367, 0.2592, 0.6352], ["O", "4a", 0.0307, 0.9114, 0.8742], ["O", "4a", 0.1402, 0.728, 0.0545], ["O", "4a", 0.1463, 0.681, 0.4775], ["H", "4a", 0.0216, 0.2273, 0], ["H", "4a", 0.2171, 0.5445, 0.5], ["F", "4a", 0.0271, 0.4275, 0.3238], ["F", "4a", 0.0758, 0.4808, 0.1748], ["F", "4a", 0.1016, 0.9501, 0.6281], ["F", "4a", 0.1402, 0.2076, 0.7417]]}}, "values": {"formation_energy_eV_per_atom": -2.33, "energy_above_hull_meV_per_atom": 2, "cohesive_energy_eV_per_atom": 4.42, "band_gap_eV": 4.03, "gap_is_direct": false, "least_direct_gap_eV": 4.08, "density_g_per_cm3": 3.16, "volume_Å3_per_atom": 11.72, "magnetic_order": "none", "dimensions_of_bonding": 2, "is_polar": false, "nearest_neighbours_Å": {"O–H": 0.97, "Mo–O": 1.7, "Mo–F": 1.92, "Na–F": 2.22}, "neighbours": {"Na1": "7 F at 2.25 to 2.53 Å and 1 O at 2.65 Å", "Na2": "4 F at 2.22 to 2.32 Å and 2 O at 2.30 and 2.32 Å [NaF₄O₂ octahedron, angles 81 to 101°]", "Mo": "2 O at 1.70 and 1.71 Å (104° apart) and 4 F at 1.92 to 2.14 Å [MoO₂F₄ octahedron, uneven bonds, angles 75 to 104°]", "O1": "1 Mo at 1.71 Å and 2 Na at 2.32 and 2.65 Å", "O2": "1 Mo at 1.70 Å", "O3": "2 H at 0.97 and 0.98 Å (104° apart) and 1 Na at 2.30 Å", "H1": "1 O at 0.98 Å, facing 1 O at 1.94 Å (O–H···O 172°)", "H2": "1 O at 0.97 Å, facing 1 O at 2.15 Å (O–H···O 139°)", "F1, F2 and F4": "1 Mo at 1.95 to 2.14 Å and 3 Na at 2.23 to 2.47 Å", "F3": "1 Mo at 1.92 Å and 2 Na at 2.22 and 2.53 Å"}, "shortest_distances_of_other_pairs_Å": {"Na–Na": 3.25, "Na–Mo": 3.31}, "lowest_mixture_of_other_formulas": [{"formula": "Na2MoO2F4", "space_group": "Pbcn", "share_of_atoms": 0.75, "formation_energy_eV_per_atom": -2.754, "structure_is_by_analogy": true}, {"formula": "H2O", "space_group": "R-3", "share_of_atoms": 0.25, "formation_energy_eV_per_atom": -1.067, "structure_is_from": "the Materials Project"}], "energy_above_that_mixture_meV_per_atom": 2}, "measured": ["Measured at 173 K: a = 5.436 Å, b = 5.755 Å and c = 19.143 Å (Shorafa et al., Inorganic Chemistry, 2010; COD 4315390). The relaxed volume is 6.0% smaller. In the measured cell, the relaxed fractional coordinates put every atom but H within 0.27 Å of its measured place, and every H within 0.80 Å. A measured place of H is often rough, above all where it was found with X-rays, which hardly see H and put it too near the atom that it is bonded to.", "Measured: volume 12.48 Å³/atom (173 K, diffraction)."], "notes_on_the_results": {"notes": ["DFT reaches this structure both by itself and after a learned potential has taken the relaxation's first steps. No distortion of lower symmetry was looked for, except any that an order of spins or orbitals brings, so the crystal may be unstable against one.", "Its volume ends 6% smaller than in the measured structure from which it began. The calculation leaves out thermal and zero-point expansion.", "Through its 1 O and 7 F, Na1 shares faces with 1 Na and 1 Mo, edges with 4 Na and 2 Mo, and corners with 3 Na and 1 Mo. Through its 2 O and 4 F, Na2 shares a face with 1 Na, edges with 2 Na, and corners with 1 Na (Na–F–Na 118°) and 5 Mo. Through its 2 O and 4 F, Mo shares a face with 1 Na, edges with 2 Na, and corners with 6 Na.", "The strongest bonds, judged by their lengths, form layers, and the shortest contact between those is O–H at 1.94 Å. Between atoms other than H it is O–O at 2.91 Å.", "The formation energy is relative to bcc Na, bcc Mo, O₂ molecules, H₂ molecules and F₂ molecules.", "No moments survive from a start with parallel spins.", "The band gap is indirect, from Γ to the zone-boundary point k = (0.5, 0, 0). The least direct gap lies at a point near k = (0.25, 0, 0). Here k is in the reciprocal axes of the conventional cell."]}, "run_times": {"relaxation_and_ground_state": ["The learned potential PET-MAD, first guess at the structure, which DFT may not use (48 atoms): 18 s on 4 vCPUs (Intel Xeon).", "r²SCAN+rVV10 single point, 2 runs (48 atoms, 16 k-points, spin-polarised): 9 to 22 s each on 16 vCPUs (AMD EPYC).", "r²SCAN+rVV10 relaxation, 3 runs (48 atoms): from 32 s (64 k-points, 2 steps) to 40 s (16 k-points, 13 steps) on 16 vCPUs (AMD EPYC), summing to 1.8 min.", "r²SCAN+rVV10 single point with band energies, 2 runs (48 atoms, 18 k-points): 21 s (bands at 15 k-points) and 24 s (bands at 30 k-points) on 16 vCPUs (AMD EPYC).", "Together these used 50 vCPU-minutes."]}}